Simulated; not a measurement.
{"formula": "Fe6NiPt12", "space_group": "R-3", "property": "orbital make-up of the electronic states", "method": {"name": "r²SCAN, with Löwdin's projections of the states", "program": "our DFT code", "known_error": "In our tests on 61 crystals, our DFT code and VASP agreed within 0.05 eV on a centre and 1 point on a share nine times in ten, but another choice of orbitals often changes a share by 10 to 60% of itself, and typically moves a centre by 0.1 eV, or by 0.3 for an early metal's d and 0.7 for a metal's p."}, "notes": ["Our DFT code projects the states on free atoms' orbitals, made orthogonal by Löwdin's method, and our own script averages over energy, so counts and shares are approximate.", "A shell's centre is the mean energy of the middle 80% of its filled states, over all its element's atoms, and its marks are the means around their 10% and 90% points. Its count includes its share of the bonds, so a formally empty shell has one too.", "Energies are from the Fermi level, and states are counted down to −12 eV. A shell may have gaps between its marks, so its centre is a mean and needn't be a level. Weight in a distant band can pull a mark far out, and the centre too.", "Densities of states are of both spins, and are converged to about 5%, except beside narrow peaks and in dips. Those at the Fermi level are averaged over about 0.1 eV, so beside a steep edge they take in its tail.", "The rest of the states lies in shells that aren't named, such as most elements' outer s, or in no orbital, as between the atoms. Most metals' empty p shells aren't projected on, so their neighbours' counts and shares take in part of that weight.", "These states are calculated without spin–orbit coupling, which would split Pt 5d.", "The remaining notes are on the crystal's structure and ground state.", "r²SCAN puts the magnetic metals Cr, Fe and Co too low in energy beside many of their compounds, so one that has been made can seem unstable, most of all where that element is among its competing phases.", "r²SCAN can give a metal moments that are too large, or that the real one lacks, and can choose the wrong order."], "structure": {"cell": {"a": 11.858, "c": 6.703}, "sites": [["Fe", "18f", 0.0293, 0.2765, 0.3383], ["Ni", "3a", 0, 0, 0], ["Pt", "18f", 0.0084, 0.14, 0.6641], ["Pt", "18f", 0.0672, 0.5612, 0.6704]], "relaxed_in": "r²SCAN", "starting_structure": "a calculated one from the Alexandria database"}, "values": {"filled_shells": {"Fe 3d": {"electrons_per_atom": 6.5, "centre_eV": -3.7, "lower_mark_eV": -5.9, "upper_mark_eV": -1.1}, "Ni 3d": {"electrons_per_atom": 8.7, "centre_eV": -1.92, "lower_mark_eV": -4.0, "upper_mark_eV": -0.6}, "Pt 5d": {"electrons_per_atom": 9.0, "centre_eV": -3.68, "lower_mark_eV": -6.2, "upper_mark_eV": -1.1}}, "states_at_the_fermi_level_per_eV_per_atom": 0.78, "mean_states_per_eV_per_atom_in_ranges_from_the_fermi_level": {"−1.5 to 0 eV": 0.97, "−0.3 to 0 eV": 0.72, "0 to 0.3 eV": 0.69, "0 to 1.5 eV": 0.88}, "shares_at_the_fermi_level_percent": {"Fe 3d": 40, "Pt 5d": 35, "Ni 3d": 11, "the rest": 14}, "states_at_the_fermi_level_per_eV_per_atom_of_its_element": {"Fe 3d": 0.99, "Ni 3d": 1.62, "Pt 5d": 0.43}}, "ground_state": {"method": "r²SCAN", "program": "our DFT code", "energy_above_hull_meV_per_atom": 55, "magnetic_order": "ferromagnetic"}, "notes_on_the_results": {"notes": ["Within 1.5 eV of the Fermi level the density of states, per eV and atom and averaged over about 0.1 eV, is highest (1.37) at the lower end of that range. Within 1.5 eV of the Fermi level it is lowest (0.65) at +0.20 eV."]}, "run_times": {"this_property": ["Our DFT code, r²SCAN single point with density of states (19 atoms, 7×7×7 k-mesh, 12×12×12 k-mesh for the density of states, spin-polarised): 6.2 min on 16 vCPUs (Intel Xeon)."]}}